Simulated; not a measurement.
{"formula": "BaV2F12", "space_group": "C2", "property": "Pockels effect", "method": {"name": "r²SCAN perturbation theory for χ⁽²⁾, the Raman tensors and the Born charges, and r²SCAN+rVV10 finite displacements for the vibrations at Γ, in a clamped cell at 0 K and at low optical frequency", "program": "The DFT code, with our own scripts for combining those by Veithen, Gonze and Ghosez's formula", "known_error": "In our tests on ten bulk crystals with gaps over 1.5 eV in r²SCAN, a main entry was typically 16% from the measured one and 0.6 to 1.3 times it, but three or four times off against films of AlN and GaN, and other entries were rougher."}, "notes": ["r is in Voigt's notation, with x along a, y along b and z normal to both. Symmetry gives the entries that aren't listed, and all change sign in the inverted crystal.", "Each largest value is over all polarisations of the light and directions of the field. The field's sense, which isn't given, is the one that makes r positive, and its parts' signs follow that.", "A field E changes the refractive index n by −n³rE/2.", "The electrons' and the ions' parts are given for the six largest entries only.", "The remaining notes are on the crystal's structure and ground state.", "The gap of a halide in r²SCAN+rVV10 is typically 25 to 35% too narrow, by our tests."], "structure": {"cell": {"a": 4.798, "b": 9.317, "c": 9.569, "beta": 100.89}, "sites": [["Ba", "2a", 0, 0, 0], ["V", "4c", 0.0091, 0.3045, 0.7324], ["F", "4c", 0.0845, 0.4492, 0.1508], ["F", "4c", 0.1315, 0.1642, 0.6443], ["F", "4c", 0.1946, 0.9138, 0.281], ["F", "4c", 0.2116, 0.3752, 0.4126], ["F", "4c", 0.2343, 0.2402, 0.9044], ["F", "4c", 0.2412, 0.6986, 0.787]], "relaxed_in": "r²SCAN+rVV10", "starting_structure": "a guess, made by putting other elements into another crystal's structure, and relaxing or resizing it with learned potentials"}, "values": {"largest_r_pm_per_V": 3.57, "largest_n3r_pm_per_V": 14.2, "largest_n3r_over_the_permittivity_along_the_field_pm_per_V": 2.18, "of_the_largest_r": {"light_polarised": "along b", "field": "along b", "electrons_part_pm_per_V": 0.47, "ions_part_pm_per_V": 3.09, "clamped_permittivity_along_the_field": 6.5, "vibrations_that_give_most": [{"frequency_cm-1": 84, "part_pm_per_V": 2.03, "kinetic_energy": "59% on F and 36% on Ba"}, {"frequency_cm-1": 117, "part_pm_per_V": 0.65, "kinetic_energy": "68% on F and 27% on Ba"}, {"frequency_cm-1": 649, "part_pm_per_V": -0.56, "kinetic_energy": "74% on F and 25% on V"}]}, "r_pm_per_V": {"r22": -3.57, "r12": 2.05, "r61": 1.66, "r52": 0.91, "r41": 0.69, "r63": 0.26, "r43": -0.16, "r32": -0.09}, "electrons_parts_pm_per_V": {"r22": -0.47, "r12": 0.23, "r61": 0.23, "r52": 0.31, "r41": 0.31, "r63": 0.31}, "ions_parts_pm_per_V": {"r22": -3.09, "r12": 1.82, "r61": 1.43, "r52": 0.6, "r41": 0.39, "r63": -0.05}, "refractive_indices_for_light_polarised": {"at θ = 22° from z and φ = 0° from x": 1.578, "at θ = 68° from z and φ = 180° from x": 1.581, "along b": 1.585}}, "ground_state": {"method": "r²SCAN+rVV10", "program": "dft", "energy_above_hull_meV_per_atom": 0, "magnetic_order": "none"}, "notes_on_the_results": {"notes": ["The electrons' response keeps r²SCAN's own gap, which is about 3.5 eV on its k-mesh, though a mesh can miss the band edges. The cell is clamped, as above its acoustic resonances, so the part that a piezoelectric strain adds is left out.", "The product n³r is largest for about the same light and field as r.", "The ratio of n³r to the clamped permittivity along the field is largest for about the same light and field as r.", "The remaining notes are on the crystal's structure and ground state.", "The crystal's relaxation began in space group P1 with 15 atoms in the primitive cell, and ended within 0.03 Å of the higher symmetry of space group C2."]}, "run_times": {"this_property": ["r²SCAN DFPT Raman tensors and χ⁽²⁾ with their ground state (15 atoms, 24 k-points, 32-point k-mesh for the density and further k-points of its own for the field's response): 89 s on 16 vCPUs (AMD EPYC).", "r²SCAN+rVV10 finite-difference Γ-point phonons with their ground state (15 atoms, 60 k-points): 3.0 min on 16 vCPUs (AMD EPYC).", "r²SCAN DFPT permittivity and Born charges with their ground state (15 atoms, 60 k-points, further k-points of its own for the field's response): 21 s on 16 vCPUs (AMD EPYC).", "Together these used 77 vCPU-minutes."]}}